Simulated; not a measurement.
{"material": "amorphous SiO₂/largely crystalline HfO₂ with an oxide layer of 75% Ac and 25% Pb", "family": "dipole layers between amorphous silica and largely crystalline hafnia", "design": {"dopant": "Pb", "codopant": "Ac", "share": 75}, "added_cations_1e14_per_cm2": {"Ac": 5.44, "Pb": 1.81}, "method": "Learned potentials made this structure. NEP89 quenched the two films, and PET-MAD relaxed them, and then, with every mass set to 25 u, melted the middle of the stack at 5000 K, held it at 3200 K for 4.5 ps, cooled it to 1400 K in 9 ps and then to 100 K, and relaxed it. r²SCAN at 500 eV (PAW, Γ point, dipole correction) then relaxed it for up to 12 steps, towards 0.12 eV/Å. Atoms tagged 0 stayed where the potentials put them, and those tagged 2 moved as one body. The undoped stacks' and crystalline oxides' values were calculated beforehand in the DFT code, with the same PAW files. A threshold shift is the vacuum step of a blank, which is the same stack with a layer of HfO₂, less this stack's.", "check_against_measurements": "This method missed its check: for six elements, differences between mean shifts were 0.32 V off, where 0.25 was allowed and predicting no change gives 0.44. That supports a large change's direction, and not its size. The other quantities are unchecked. No measured shift was compared for Ac. No measured shift was compared for Pb.", "limits": "There is no silicon channel, gate metal or fixed charge, and the layer was put at the interface by hand. The potentials have no explicit long-range electrostatics. PET-MAD's energies favour large dipoles more than r²SCAN's do, so it probably exaggerates differences between layers. The slab's free faces can set its gap. The melt's height is fixed by an assumed volume for each oxide, which the added thickness mostly repeats.", "note": "This is one small glass. Its step scatters from glass to glass by 0.6 to 1.2 V, depending on the layer, so only the mean of many is a prediction. A state's shares are as the DFT code divides it among the atoms, and another division would give other shares.", "zero_of_the_shifts": "The blank only adds HfO₂ to HfO₂, which should shift nothing, yet its vacuum step lies 0.26 ± 0.05 V from that of the stack with no layer, for an unknown cause. So the zero of these shifts is unsure by about that much, and those from the blank were mostly more negative than the measured ones.", "threshold_shift_of_all_cells_V": {"mean": -0.815, "standard_error": 0.072, "cells": 127, "mean_from_the_stack_with_no_layer": -0.549}, "r2SCAN": {"vacuum_step_hafnia_less_silica_eV": -2.227, "slab_gap_eV": 3.67, "highest_filled_state_shares": {"O": 0.78, "Si": 0.04, "Hf": 0.0, "Ac": 0.01, "Pb": 0.17}, "lowest_empty_state_shares": {"O": 0.39, "Si": 0.0, "Hf": 0.61, "Ac": 0.0, "Pb": 0.0}, "threshold_shift_V": 0.937, "largest_force_left_eV_per_angstrom": 0.693, "dopants": {"Ac": {"effective_coordination_number": 5.33, "oxygen_bond_angstrom": 2.511, "share_of_its_oxygens_on_Si": 0.55, "share_of_its_oxygens_on_Hf": 0.41}, "Pb": {"effective_coordination_number": 3.63, "oxygen_bond_angstrom": 2.375, "share_of_its_oxygens_on_Si": 0.67, "share_of_its_oxygens_on_Hf": 0.33}}, "Si_O_Si_bridges": 42, "oxygens_on_one_Si": 12, "O_O_bonds": 0}, "structure_from_the_learned_potentials": {"cell_angstrom": [10.5, 10.5, 30.0], "elements": "O O O Si O Si Si Si Si O O O Si O O Si O O Si O Si O O Si O Si O Si O Si O O O O O Si O O Si O Si O O O O O O Si O O O O O O O Si O Si Si Si Si O Si O O O O O Si O O O O Hf O Hf Hf O O O O O O O O O Hf Hf O O O Hf O Hf O O O O Hf O Hf O O O Hf O Hf Hf O O O O Hf Hf Hf O Hf Hf O Hf O O O Hf Hf Hf O O O Hf O Hf O O O O O O O O Hf O O O O O O O Ac O Ac Ac Pb Ac O Pb O Ac O O O Ac O", "tags": "1010011110010111110000110000100011111101010100100001000111101011010101002212212212222111212111222221221121112122122111121111221212211121211112221111111111111111111", "positions_angstrom": [[1.46, 7.921, 10.667], [8.64, 5.703, 7.703], [2.355, 9.874, 9.327], [5.654, 4.928, 6.893], [6.681, 10.021, 9.002], [6.184, 1.088, 9.293], [2.308, 3.943, 15.52], [1.155, 8.577, 12.12], [1.835, 4.928, 9.425], [6.353, 4.644, 8.339], [8.553, 8.902, 7.584], [10.472, 2.403, 12.189], [1.719, 0.686, 8.684], [4.465, 1.503, 14.793], [8.942, 6.338, 11.862], [9.081, 9.955, 11.999], [4.757, 1.236, 10.122], [8.376, 0.618, 12.84], [2.967, 1.622, 6.114], [2.766, 3.223, 5.804], [8.082, 9.222, 9.082], [2.188, 3.916, 8.172], [7.877, 7.66, 9.73], [1.182, 2.477, 11.166], [8.873, 7.211, 5.556], [7.969, 4.474, 8.549], [9.904, 9.843, 5.543], [2.728, 4.519, 6.757], [3.021, 4.562, 16.881], [0.227, 0.651, 6.084], [0.451, 7.987, 6.925], [4.494, 1.259, 5.621], [9.083, 6.454, 14.537], [8.886, 9.874, 10.369], [8.352, 4.85, 10.049], [2.666, 8.322, 9.592], [1.073, 1.594, 9.824], [6.384, 6.024, 11.236], [8.563, 2.838, 6.162], [2.632, 1.907, 11.779], [8.208, 5.837, 6.132], [7.312, 1.915, 10.058], [2.876, 1.287, 7.709], [4.946, 2.673, 12.386], [8.455, 3.114, 7.775], [5.592, 3.574, 6.027], [3.123, 5.662, 10.054], [9.53, 8.482, 6.371], [0.432, 0.506, 7.7], [6.58, 5.996, 6.085], [1.726, 0.815, 5.422], [0.477, 7.453, 13.09], [4.114, 5.325, 7.018], [0.811, 6.047, 8.711], [7.326, 1.817, 5.746], [7.836, 6.328, 10.662], [4.511, 10.496, 12.313], [4.174, 1.43, 11.596], [4.061, 8.942, 12.19], [1.43, 6.865, 7.459], [4.817, 2.866, 14.02], [1.761, 5.754, 6.308], [9.356, 7.19, 13.139], [1.261, 4.037, 10.653], [8.563, 4.352, 5.476], [0.213, 9.882, 12.127], [5.712, 1.647, 7.86], [3.967, 8.345, 10.626], [5.797, 2.002, 6.289], [4.795, 7.818, 13.024], [2.737, 7.598, 8.089], [9.898, 2.016, 5.78], [8.298, 3.082, 22.764], [9.771, 10.081, 24.149], [4.473, 8.563, 20.032], [9.773, 3.082, 24.149], [1.934, 8.331, 23.046], [6.911, 8.287, 20.906], [0.567, 4.83, 24.516], [3.047, 6.581, 22.761], [3.566, 3.957, 14.331], [5.768, 6.583, 22.567], [8.626, 1.333, 24.577], [3.375, 4.832, 24.575], [8.296, 6.585, 22.765], [3.782, 0.787, 17.422], [5.555, 3.162, 20.467], [2.826, 8.213, 18.846], [0.566, 8.332, 24.519], [6.859, 4.888, 20.755], [5.767, 10.082, 22.568], [5.744, 10.078, 20.502], [4.229, 3.156, 18.842], [0.372, 6.71, 20.497], [0.52, 3.081, 22.561], [5.815, 1.331, 24.524], [3.049, 3.082, 22.76], [8.626, 8.334, 24.578], [4.521, 3.08, 24.151], [4.479, 1.182, 20.394], [7.184, 1.333, 23.053], [3.374, 1.332, 24.574], [4.152, 6.467, 18.652], [1.892, 10.098, 18.994], [7.186, 4.832, 23.051], [6.963, 10.091, 18.912], [5.532, 6.588, 20.368], [0.37, 10.106, 20.399], [0.518, 10.08, 22.562], [8.703, 8.156, 17.153], [0.518, 6.582, 22.562], [8.627, 4.834, 24.576], [8.292, 8.364, 19.123], [7.182, 8.333, 23.054], [1.936, 4.83, 23.046], [1.716, 1.343, 20.908], [2.919, 4.769, 18.971], [2.96, 1.404, 19.095], [9.712, 1.28, 20.676], [4.518, 10.081, 24.152], [1.738, 8.261, 20.816], [9.312, 3.334, 19.309], [1.397, 4.846, 20.781], [8.059, 4.842, 18.624], [1.935, 1.332, 23.045], [9.772, 6.582, 24.149], [9.71, 8.44, 20.631], [5.816, 4.831, 24.521], [1.68, 3.013, 18.907], [4.519, 6.58, 24.151], [5.77, 3.081, 22.567], [8.289, 1.349, 19.162], [9.415, 5.068, 17.12], [6.985, 1.334, 20.912], [3.374, 8.332, 24.573], [4.278, 4.892, 20.603], [0.566, 1.332, 24.517], [6.865, 2.952, 18.963], [1.522, 6.576, 18.767], [9.513, 10.154, 18.802], [0.396, 2.955, 20.473], [3.046, 10.082, 22.762], [8.295, 10.083, 22.765], [5.814, 8.332, 24.526], [1.075, 4.939, 15.113], [8.093, 1.495, 17.007], [0.263, 9.552, 15.536], [1.725, 2.436, 15.652], [0.426, 7.121, 16.379], [2.53, 9.039, 12.841], [8.614, 10.034, 15.642], [2.481, 0.143, 15.472], [8.166, 2.705, 11.897], [5.682, 2.426, 16.867], [6.793, 6.774, 18.763], [5.62, 6.546, 16.777], [9.207, 6.333, 19.488], [4.327, 5.71, 11.985], [6.22, 3.421, 14.585], [2.593, 8.387, 16.906], [8.619, 8.649, 12.976], [9.22, 4.091, 15.154], [6.733, 4.704, 17.05]]}, "structure_after_r2SCAN": {"cell_angstrom": [10.5, 10.5, 30.0], "elements": "O O O Si O Si Si Si Si O O O Si O O Si O O Si O Si O O Si O Si O Si O Si O O O O O Si O O Si O Si O O O O O O Si O O O O O O O Si O Si Si Si Si O Si O O O O O Si O O O O Hf O Hf Hf O O O O O O O O O Hf Hf O O O Hf O Hf O O O O Hf O Hf O O O Hf O Hf Hf O O O O Hf Hf Hf O Hf Hf O Hf O O O Hf Hf Hf O O O Hf O Hf O O O O O O O O Hf O O O O O O O Ac O Ac Ac Pb Ac O Pb O Ac O O O Ac O", "tags": "1010011110010111110000110000100011111101010100100001000111101011010101002212212212222111212111222221221121112122122111121111221212211121211112221111111111111111111", "positions_angstrom": [[1.59, 7.891, 10.671], [8.64, 5.703, 7.703], [2.334, 9.865, 9.313], [5.654, 4.928, 6.893], [6.681, 10.021, 9.002], [6.21, 1.069, 9.257], [3.125, 4.198, 15.05], [1.312, 8.644, 12.072], [1.838, 4.939, 9.425], [6.353, 4.644, 8.339], [8.553, 8.902, 7.584], [10.88, 2.4, 12.437], [1.719, 0.686, 8.684], [5.229, 1.773, 14.52], [9.386, 6.477, 11.554], [9.182, 9.91, 11.92], [4.754, 1.099, 10.011], [8.542, 0.596, 12.767], [2.967, 1.622, 6.114], [2.766, 3.223, 5.804], [8.082, 9.222, 9.082], [2.188, 3.916, 8.172], [7.871, 7.673, 9.703], [1.39, 2.535, 11.222], [8.873, 7.211, 5.556], [7.969, 4.474, 8.549], [9.904, 9.843, 5.543], [2.728, 4.519, 6.757], [3.751, 4.888, 16.386], [0.227, 0.651, 6.084], [0.451, 7.987, 6.925], [4.494, 1.259, 5.621], [9.294, 6.237, 14.249], [8.946, 9.878, 10.307], [8.387, 4.844, 10.032], [2.733, 8.332, 9.56], [1.194, 1.592, 9.912], [6.76, 6.099, 11.516], [8.563, 2.838, 6.162], [2.921, 2.13, 11.726], [8.208, 5.837, 6.132], [7.306, 1.908, 10.029], [2.876, 1.287, 7.709], [5.383, 2.716, 12.02], [8.455, 3.114, 7.775], [5.592, 3.574, 6.027], [3.137, 5.649, 10.03], [9.53, 8.482, 6.371], [0.432, 0.506, 7.7], [6.58, 5.996, 6.085], [1.726, 0.815, 5.422], [0.691, 7.544, 13.113], [4.114, 5.325, 7.018], [0.811, 6.047, 8.711], [7.326, 1.817, 5.746], [8.048, 6.368, 10.653], [4.666, 10.622, 12.326], [4.388, 1.517, 11.494], [4.229, 9.063, 12.06], [1.43, 6.865, 7.459], [5.545, 3.034, 13.614], [1.761, 5.754, 6.308], [9.592, 7.137, 12.981], [1.195, 4.056, 10.626], [8.563, 4.352, 5.476], [0.316, 9.9, 12.016], [5.712, 1.647, 7.86], [4.1, 8.431, 10.516], [5.797, 2.002, 6.289], [4.976, 8.005, 12.95], [2.737, 7.598, 8.089], [9.898, 2.016, 5.78], [9.447, 3.32, 22.166], [10.921, 10.319, 23.55], [5.622, 8.839, 19.449], [10.923, 3.319, 23.55], [3.084, 8.569, 22.447], [8.057, 8.568, 20.303], [1.717, 5.067, 23.918], [4.197, 6.819, 22.162], [4.406, 4.2, 13.942], [6.918, 6.821, 21.968], [9.776, 1.571, 23.979], [4.524, 5.069, 23.976], [9.445, 6.822, 22.166], [5.012, 0.931, 17.02], [6.672, 3.453, 19.885], [3.977, 8.429, 18.242], [1.716, 8.57, 23.921], [8.0, 5.108, 20.232], [6.916, 10.32, 21.969], [6.89, 10.354, 19.872], [5.341, 3.427, 18.222], [1.495, 6.966, 19.911], [1.67, 3.319, 21.962], [6.965, 1.569, 23.925], [4.199, 3.32, 22.162], [9.776, 8.572, 23.979], [5.67, 3.318, 23.552], [5.648, 1.486, 19.896], [8.334, 1.571, 22.454], [4.523, 1.57, 23.976], [5.202, 6.714, 18.156], [3.003, 10.366, 18.36], [8.335, 5.07, 22.452], [8.067, 10.379, 18.248], [6.616, 6.834, 19.739], [1.52, 10.321, 19.77], [1.668, 10.318, 21.963], [9.576, 8.212, 16.598], [1.668, 6.82, 21.964], [9.777, 5.072, 23.978], [9.383, 8.549, 18.598], [8.332, 8.571, 22.456], [3.086, 5.068, 22.447], [2.874, 1.556, 20.349], [3.998, 5.039, 18.397], [4.14, 1.645, 18.588], [10.895, 1.482, 20.054], [5.668, 10.319, 23.553], [2.879, 8.521, 20.238], [10.421, 3.567, 18.845], [2.547, 5.089, 20.195], [9.222, 5.058, 18.056], [3.085, 1.57, 22.446], [10.921, 6.82, 23.55], [10.851, 8.685, 20.068], [6.965, 5.069, 23.923], [2.805, 3.2, 18.348], [5.668, 6.818, 23.553], [6.92, 3.319, 21.968], [9.446, 1.607, 18.601], [10.64, 5.227, 16.684], [8.191, 1.521, 20.338], [4.523, 8.569, 23.974], [5.42, 5.113, 20.051], [1.716, 1.57, 23.918], [7.986, 3.171, 18.414], [2.591, 6.87, 18.206], [10.594, 10.325, 18.192], [1.549, 3.186, 19.881], [4.196, 10.32, 22.163], [9.445, 10.32, 22.166], [6.964, 8.569, 23.928], [2.042, 5.249, 14.423], [9.37, 1.919, 16.446], [1.229, 9.682, 15.191], [2.362, 2.779, 15.181], [1.472, 7.246, 15.826], [2.699, 9.185, 12.683], [9.598, 10.26, 15.288], [3.374, 0.268, 15.159], [8.338, 2.723, 11.779], [6.824, 2.6, 16.326], [7.908, 6.926, 18.226], [7.508, 6.886, 15.797], [10.309, 6.595, 18.953], [4.542, 5.86, 11.881], [7.02, 3.533, 13.952], [3.7, 8.564, 16.333], [8.798, 8.587, 12.9], [10.413, 3.838, 14.784], [7.984, 4.859, 16.425]]}, "run_times": ["melt and quench of 2 cells with the learned potential PET-MAD, 64 runs (163 atoms): 2,033 to 6,212 s each on 4 vCPUs (AMD EPYC, Intel Xeon).", "r²SCAN relaxation, 128 runs (163 atoms): 341 to 1,994 s each on 16 vCPUs (AMD EPYC, Intel Xeon).", "HSE06 single point, 4 runs (163 atoms): 802 to 1,280 s each on 16 vCPUs (AMD EPYC, Intel Xeon)."]}